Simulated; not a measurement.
{"formula": "CaSiO3", "space_group": "P-1", "property": "point defect", "of": {"defect": "N on O's site", "site": ["O", "2i", 0.4537, 0.6899, 0.8648]}, "method": {"name": "HSE06 supercell at one k-point, with the atoms relaxed from where r²SCAN left them after a search in PBEsol, and corrected for its size, with r²SCAN's changes of energy in a larger supercell of 180 atoms", "program": "VASP 6.6.1, with our DFT code for the band gap and the permittivities, and pydefect 0.10.1 for the correction", "known_error": "Only two deep acceptors' levels were checked, which were 0.06 and 0.13 eV deeper than measured; those tests had no larger supercell and no relaxation in the hybrid."}, "notes": ["Only the nearest neighbours are listed, so longer bonds may be left out. An element's sites are numbered in the order in which the structure lists them.", "The remaining notes are on the crystal's structure and ground state.", "A real form can lie above another if it is made at high pressure or temperature. DFT can also misrank two forms, as r²SCAN puts rutile above anatase, and hcp Co above bcc.", "The gap in r²SCAN is typically 20 to 30% too narrow, by our tests."], "caution": "Some of these results are doubtful; see the notes after them.", "values": {"host_band_gap_eV": 6.6, "stable_charges": [2, 1, 0, -1], "transition_levels": [{"charges": "+2/+1", "above_valence_band_eV": 0.72, "below_conduction_band_eV": 5.88}, {"charges": "+1/0", "above_valence_band_eV": 1.62, "below_conduction_band_eV": 4.98}, {"charges": "0/-1", "above_valence_band_eV": 2.48, "below_conduction_band_eV": 4.12}], "capture_of_a_carrier": {"charge_before": 0, "captures": "electron", "zero_phonon_line_eV": 4.12, "relaxation_energy_eV": 1.4, "mean_phonon_energy_meV": 84, "huang_rhys_factor": 16.6, "classical_barrier_to_nonradiative_capture_eV": 1.32, "emission_peak_if_radiative_eV": 2.72, "emission_width_at_300_K_eV": 0.84}}, "structure": {"cell": {"a": 6.654, "b": 6.696, "c": 9.274, "alpha": 69.76, "beta": 83.46, "gamma": 75.98}, "sites": [["Ca", "2i", 0.074, 0.4217, 0.3353], ["Ca", "2i", 0.2378, 0.2553, 0.0006], ["Ca", "2i", 0.4098, 0.768, 0.3525], ["Si", "2i", 0.0432, 0.0218, 0.6986], ["Si", "2i", 0.2704, 0.7737, 0.9844], ["Si", "2i", 0.3929, 0.6609, 0.7063], ["O", "2i", 0.0428, 0.7306, 0.4037], ["O", "2i", 0.1282, 0.6002, 0.0602], ["O", "2i", 0.1367, 0.0044, 0.8627], ["O", "2i", 0.1394, 0.1107, 0.2641], ["O", "2i", 0.2454, 0.9011, 0.6133], ["O", "2i", 0.2677, 0.471, 0.7432], ["O", "2i", 0.3858, 0.8434, 0.0947], ["O", "2i", 0.4124, 0.3836, 0.4058], ["O", "2i", 0.4537, 0.6899, 0.8648]], "relaxed_in": "r²SCAN", "starting_structure": "a measured one from the Crystallography Open Database"}, "ground_state": {"method": "r²SCAN", "program": "our DFT code", "energy_above_hull_meV_per_atom": 14, "magnetic_order": "none"}, "notes_on_the_results": {"notes": ["Charges from +3 to −1 were calculated, in a supercell of 90 atoms whose images lie 10.5 Å apart. There, at one mean-value k-point, away from Γ, VASP relaxed 74 defect structures with PBEsol, and then, with r²SCAN, the best at each charge that the defect held. A relaxation stops, often at its first step in the second functional, once it is predicted to gain under 4 meV more in the first or 8 meV in the second, and that gain is counted. One that runs out of steps may have up to 50 meV left. The size correction (after Kumagai and Oba) uses a static permittivity of 7.9 to 9.8 by axis. Each of three sites of O had its own search through the charges. The numbers here are for the site O9, on which the defect costs least in r²SCAN, to within 0.05 eV, at a charge of 0. Of the nine sites that O has, only three were calculated.", "VASP then relaxed the perfect cell and five of the defect's structures in HSE06, on the same lattice. The perfect cell's atoms moved by up to 0.02 Å, which gained 0.03 eV, and the defect's structures were given the same moves beforehand. The valence-band top is the perfect cell's highest level, moved by r²SCAN's step from its k-point to the true top. The gap of 6.60 eV is HSE06's by our DFT code on r²SCAN's structure, plus the 0.01 eV by which relaxing widened it at the cell's k-point.", "With r²SCAN, VASP also relaxed the states that are stable or nearly so in a larger supercell, of 180 atoms whose images lie 13.3 Å apart, and corrected them likewise. That changed their energies by −0.04 eV at +2, 0.00 eV at +1, 0.00 eV at 0 and 0.00 eV at −1. HSE06 wasn't run in that cell, and its energies at those charges are given the same changes.", "As the Fermi level rises through the gap, the defect's charge goes from +2 to +1, then 0, then −1. (+2/+1) lies 0.72 eV above the valence-band top and 5.88 eV below the conduction-band bottom. (+1/0) lies 1.62 eV above the valence-band top and 4.98 eV below the conduction-band bottom. (0/−1) lies 2.48 eV above the valence-band top and 4.12 eV below the conduction-band bottom.", "Counting from the valence-band top, the study from r²SCAN's energies, in HSE06's gap of 6.59 eV on r²SCAN's structure, has (+2/+1) at 0.78 eV; (+1/0) at 1.32 eV; (0/−1) at 2.53 eV.", "At a charge of −1, it has 2 Si at 1.67 Å and 1 Ca at 2.46 Å, where O had 2 Si at 1.65 to 1.68 Å. At a charge of 0, with one unpaired electron and 78% of the atoms' spin on one N, it has 2 Si at 1.75 Å and 1 Ca at 2.60 Å, where O had 2 Si at 1.65 to 1.68 Å and 1 Ca at 2.69 Å. At a charge of +1, it has 1 O at 1.49 Å and 2 Si at 1.75 to 1.81 Å, where O had 2 Si at 1.65 to 1.68 Å, and lies 0.3 Å off the site, and one O atom has moved 1.2 Å towards the defect's site. At a charge of +2, with one unpaired electron and 65% of the atoms' spin on one N, it has 1 O at 1.38 Å and 1 Si at 1.82 Å, where O had 2 Si at 1.65 to 1.68 Å (of which 1 Si is now 1.90 Å away), and lies 0.4 Å off the site, and one O atom has moved 1.3 Å towards the defect's site.", "The defect's own relaxation in HSE06 gained 0.40 eV at +3, 0.05 eV at +2, 0.03 eV at +1, 0.01 eV at 0 and 0.01 eV at −1.", "At a charge of 0 the defect can capture an electron from the conduction-band bottom, which frees 4.12 eV. The atoms then move, by 1.9 amu^½ Å in mass-weighted distance, and give 1.40 eV to phonons, so the emission peaks at 2.72 eV. Of that relaxation, 0.47 eV is the correction for the cell's size, mostly for the ions' polarisation beyond it. The motion and its forces are only those within the cell. By the forces that set off that motion, the phonons' mean energy is 84 meV, and so the Huang–Rhys factor is 17. That makes the band 0.81 eV wide at half its height in the cold, and 0.84 eV at 300 K. The two states' parabolas cross 1.3 eV up, which is the classical barrier to capture without light. Any error in HSE06's gap passes into these energies. Stiff modes rule the phonons' mean energy, so the Huang–Rhys factor is a lower bound. In our one test, HSE06 put the emission of C in GaN 0.6 eV too low.", "The levels on the other sites are only for information, and are from r²SCAN's energies in the first supercell, counted from HSE06's valence-band top. On O8 it costs 0.98 eV more in mid-gap, and has (+3/0) at 1.36 eV; (0/−1) at 2.93 eV. On O2 it costs 1.21 eV more in mid-gap, and has (+1/0) at 1.74 eV; (0/−1) at 3.17 eV.", "In the study in r²SCAN, the last hole at a charge of +2 is bound hardly more deeply, if at all, than one that traps itself in the perfect crystal, which gains 0.97 eV with its self-interaction avoided. So it may belong or pass to the host, and that charge may not be stable. HSE06 often makes so wide a gap too narrow, by a few tenths of an eV or, in the widest, by over 2 eV, so levels may lie further from one edge or both than is given, and one just inside the true gap may be missed.", "The remaining notes are on the crystal's structure and ground state.", "The crystal lies 14 meV per atom above another structure of this formula, a measured one (COD 9005777) in space group P-1 too but with its atoms arranged differently."]}, "run_times": {"this_property": ["Our DFT code, r²SCAN single point (30 atoms, 32 k-points): 10 s on 16 vCPUs (AMD EPYC).", "Our DFT code, HSE06 single point with band energies (30 atoms, 18 k-points, bands at 6 k-points): 2.8 min on 16 vCPUs (AMD EPYC).", "Our DFT code, r²SCAN single point with band energies (30 atoms, 60 k-points, bands at 4 k-points): 13 s on 16 vCPUs (AMD EPYC).", "Our DFT code, r²SCAN DFPT Γ-point phonons, permittivity and Born charges with their ground state (30 atoms, 32 k-points, further k-points of its own for the field's response): 1.9 min on 16 vCPUs (AMD EPYC).", "pydefect, finite-size charge corrections, 83 runs: 1 to 4 s each on 4 vCPUs, summing to 3.2 min.", "Its runs, timed or not, include those on the perfect crystal, and the semilocal search for the defect's structures."]}}